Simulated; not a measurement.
{"formula": "CaZr4Rh5", "space_group": "P4/mmm", "property": "relaxed structure and formation energy", "method": {"name": "r²SCAN", "program": "dft", "known_error": "On alloys and other crystals with few anions or none in our tests, it missed measured formation enthalpies by 0.05 eV per atom and volumes by 1.5% on average. Its competing phases and elements may have used any of our builds. Put on one zero, their energies agreed within 0.13 meV per atom in nine of ten, but about one magnetic run in fifty ended in another state."}, "notes": ["A learned potential took the relaxation's first steps, and DFT finished it. No distortion of lower symmetry was looked for, except any that an order of spins or orbitals brings, so the crystal may be unstable against one.", "The hull is built from a list of measured and predicted phases of these elements, in the same method. Most of those were relaxed by a learned potential and then loosely by DFT, which in a few left the potential's cell as it was.", "In our tests the cohesive energies of 22 transition metals missed by 0.4 eV per atom on average, and a compound carries its elements' errors in proportion.", "The states at the Fermi level are averaged over about 0.1 eV.", "A label such as Zr1 counts that element's sites, in the structure's order.", "The formation energy is relative to fcc Ca, ω-Zr (lower in r²SCAN than its usual form) and fcc Rh.", "Our list of phases has no other structure of this formula, so none was compared."], "structure": {"cell": {"a": 3.276, "c": 17.118}, "sites": [["Ca", "1a", 0, 0, 0], ["Zr", "2g", 0, 0, 0.2078], ["Zr", "2g", 0, 0, 0.4039], ["Rh", "1d", 0.5, 0.5, 0.5], ["Rh", "2h", 0.5, 0.5, 0.1265], ["Rh", "2h", 0.5, 0.5, 0.3099]], "relaxed_in": "r²SCAN", "before_relaxation": {"source": "a calculated one from the Alexandria database", "space_group": "P4/mmm", "cell": {"a": 3.311, "c": 16.968}, "sites": [["Ca", "1a", 0, 0, 0], ["Zr", "2g", 0, 0, 0.2068], ["Zr", "2g", 0, 0, 0.4034], ["Rh", "1d", 0.5, 0.5, 0.5], ["Rh", "2h", 0.5, 0.5, 0.1225], ["Rh", "2h", 0.5, 0.5, 0.3073]]}}, "values": {"formation_energy_eV_per_atom": -0.783, "energy_above_hull_meV_per_atom": 29, "cohesive_energy_eV_per_atom": 5.99, "band_gap_eV": 0.0, "states_at_fermi_level_per_eV_per_atom": 0.66, "unenhanced_sommerfeld_coefficient_mJ_per_K2_per_mol_of_atoms": 1.56, "density_g_per_cm3": 8.31, "volume_Å3_per_atom": 18.37, "magnetic_order": "none", "dimensions_of_bonding": 3, "is_polar": false, "nearest_neighbours_Å": {"Zr–Rh": 2.7, "Ca–Rh": 3.17}, "neighbours": {"Ca": "8 Rh at 3.17 Å and 4 Ca at 3.28 Å", "Zr1": "8 Rh (4 at 2.70 and 4 at 2.90 Å) and 5 Zr (4 at 3.28 and 1 at 3.36 Å)", "Zr2": "8 Rh (4 at 2.82 and 4 at 2.84 Å) and 6 Zr (4 at 3.28, 1 at 3.29 and 1 at 3.36 Å)", "Rh1": "8 Zr at 2.84 Å and 6 Rh (2 at 3.25 and 4 at 3.28 Å)", "Rh2": "4 Zr at 2.70 Å, 5 Rh (1 at 3.14 and 4 at 3.28 Å) and 4 Ca at 3.17 Å", "Rh3": "8 Zr (4 at 2.82 and 4 at 2.90 Å) and 6 Rh (1 at 3.14, 1 at 3.25 and 4 at 3.28 Å)"}, "shortest_distances_of_other_pairs_Å": {"Ca–Zr": 3.56}, "lowest_mixture_of_other_formulas": [{"formula": "CaZr2Rh3", "space_group": "P4/mmm", "share_of_atoms": 0.6, "formation_energy_eV_per_atom": -0.771, "structure_is_from": "Alexandria"}, {"formula": "ZrRh", "space_group": "Pnma", "share_of_atoms": 0.4, "formation_energy_eV_per_atom": -0.871, "structure_is_from": "the Materials Project"}], "energy_above_that_mixture_meV_per_atom": 29}, "notes_on_the_results": {"notes": ["No lower state came from starting with parallel or opposed spins."]}, "run_times": {"relaxation_and_ground_state": ["The learned potential PET-MAD, first guess at the structure, which DFT may not use (10 atoms): 17 s on 4 vCPUs (AMD EPYC).", "r²SCAN single point, 12 runs: from 12 s (10 atoms, 162 k-points, light settings) to 38 s (20 atoms, 81 k-points, spin-polarised, light settings) on 4 vCPUs (AMD EPYC), summing to 4.0 min.", "r²SCAN single point (20 atoms, 98 k-points, spin-polarised, light settings): 15 s on 16 vCPUs (AMD EPYC).", "r²SCAN relaxation (10 atoms, 256 k-points, 6 steps): 12 s on 16 vCPUs (AMD EPYC).", "r²SCAN single point with band energies (10 atoms, 288 k-points, bands at 141 k-points): 13 s on 16 vCPUs (AMD EPYC).", "Together these used 28 vCPU-minutes."]}}